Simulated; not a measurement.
{"fragment": "C", "formula": "C", "covered_by": "CO*, 12 in the cell, or 11.2 a nm²", "face": "RuAl(100)", "about": "Part of a network of reactions for the thermal atomic layer deposition of RuAl on itself. The slab was cut from the crystal at rev-vdW-DF2's lattice (a = 2.993 Å), and is 8.8 Å thick, with its lowest 57% of atoms held and Al outermost. In rev-vdW-DF2 it had the lowest surface energy of 8 endings of 5 low-index faces that aren't polar, each in its smallest cell, at chemical potentials midway between those of the film's equilibria with its two neighbouring solids. In rev-vdW-DF2's tests of this slab with Cl, CO and an adatom, a finer k-mesh than the energies' moved an energy of adsorption by up to 0.02 eV (0.9%), a wider cell (where the site was the same) by 0.02 eV (0.9%), and more held layers by 0.02 eV (1.2%), where the percentages are of those energies' mean size.", "method": "Plane-wave PAW DFT in our DFT code. rev-vdW-DF2 made the structures and vibrations, from starts that learned potentials proposed, and r²SCAN+rVV10, optB88-vdW and RPBE are single points on those structures. optB88-vdW is close kin to rev-vdW-DF2, so their agreement shows little. RPBE has no dispersion, so it binds large fragments too weakly, to the slab and to each other. A star marks what is adsorbed. Energies are electronic, with no zero-point energy unless they say so. PET-MAD ran with D3 dispersion. The slab is Al48Ru36, with its lowest 48 atoms held, in a cell of 1.07 nm² by 25 Å, with a dipole correction. Its k-mesh is 2×2 shifted for structures and 3×3 for energies, which are extrapolated from a Gaussian smearing of 0.2 eV. Each energy had a search for lower electronic states. rev-vdW-DF2's also tested for a magnet, and the other methods have spin only where it found one. In a bond or a structure the slab's atoms are marked (s) and the layer's (l), and z is from the slab's highest atom under the layer alone. Atoms count as bonded within 1.22 times the sum of their covalent radii plus 0.1 Å, and hollows of different stacking aren't told apart. Wavenumbers are with the slab held still, so by the reduced mass the stretch of a bond to one of its atoms is too low, by up to about half where that atom is much the lighter. The layer is held still too, so the stretch of a heavy atom's bond to one of its light atoms can be several times too low. The layer's copies are spectators, and whatever the equation names is added to them. Every structure has that same count, which stay whole on the slab but are arranged anew, and its energy is taken against the layer alone, as its own search arranged it, which needn't be the lowest way. What is added can squeeze the spectators into the rest of a small cell, which can cost more than on a wide face at this coverage. Only a metal atom that is added, bare or in a complex, may bond to spectators, and not if one of its ligands is their like. Any other bond to one counts as another species, and so as another step. Whether such a layer would form, or last at a process's temperature, isn't tested here.", "the_layer_alone_in_rev-vdW-DF2": {"copies_by_their_bonds": {"C to 1 Al": 12}}, "known_errors": ["Against 9 binding energies of H, O and small molecules on Ru, Rh and Ir, derived from measurements, the mean absolute error was 0.33 eV (29% of the mean size) in rev-vdW-DF2, 0.49 (43%) in r²SCAN+rVV10, 0.33 (29%) in optB88-vdW and 0.29 (25%) in RPBE. In rev-vdW-DF2, all of them were too strong. RPBE's error is mostly that of NH₃ and two alkanes, which it binds too weakly or not at all. In rev-vdW-DF2, 7 differences between them of over 0.2 eV (0.61 on average) were 25% off, and 100% had the right sign. So rev-vdW-DF2 missed our pass mark (0.2 eV and 25%, with differences under 50% off and 85% right in sign). Trends between faces are barely tested. No measured case had a halogen, a precursor or a large ligand, or was on Mo or a compound.", "That check is of clean faces. Among spectators only two values were checked, water's binding among O on Ru and CO's barrier to burning among O on Rh (with 0.44 of a layer, against the measured 0.5), and the mean absolute error was 0.18 eV (20% of the mean size) in rev-vdW-DF2, 0.33 (37%) in r²SCAN+rVV10, 0.18 (21%) in optB88-vdW and 0.27 (30%) in RPBE. These are too few for a pass.", "A lower arrangement may exist. A fragment that is no step's reactant has seldom had such a start.", "Of 161 random states and tops on covered faces, a search twice as long from another seed found one lower by over 0.1 eV for 29 (18%), by 1.12 eV at most, and only a higher one for 25. It found one for 1 of the 2 that had none.", "In 14 random cases with no spin in the narrower cells, VASP's r²SCAN+rVV10 gave the saddles' heights over their two ends within 0.008 eV of this program's on average (1.0% of their mean size), and 0.04 eV at worst."], "search": "The learned potential PET-MAD relaxed 68 starts, and then 32 changes to the lowest. Some were set aside, as two spectators came within bonding distance (29 starts); it bonded to a spectator (12 starts); a spectator rose out of contact with the slab (1 start). Another learned potential relaxed the lowest again. DFT relaxed 3 of the proposed structures.", "reaction": "CH4(g) → C* + 2 H2(g)", "its_energy_eV": {"covered": {"rev-vdW-DF2": 3.21, "r²SCAN+rVV10": 3.39, "optB88-vdW": 3.21, "RPBE": 3.7, "range": "0.49 eV, 15% of their mean size (0.18 eV without RPBE)", "signs": "agree"}, "clean": {"rev-vdW-DF2": 2.53, "r²SCAN+rVV10": 2.88, "optB88-vdW": 2.47, "RPBE": 2.68}}, "rise_from_the_clean_face_eV": {"rev-vdW-DF2": 0.68, "r²SCAN+rVV10": 0.51, "optB88-vdW": 0.74, "RPBE": 1.02, "range": "0.51 eV, 69% of their mean size (0.23 eV without RPBE)", "signs": "agree"}, "in_rev-vdW-DF2": {"bonded": "C to 2 Al and 2 Ru", "bonded_on_the_clean_face": "C to 4 Al and 1 Ru", "bonds_to_the_slab_Å": {"C1–Ru(s)": [1.92, 1.92], "C1–Al(s)": [1.94, 1.94]}, "bader_charge_e": -1.44, "work_function_eV": {"the_layer_alone": 5.19, "with_it": 5.14}, "wavenumbers_cm-1": "487 509 726", "to_the_nearest_spectators_Å": ["C1–C(l) 2.69", "C1–C(l) 2.70", "C1–C(l) 3.81"], "structure_Å": "C1 0.00 0.00 0.07; Ru(s) 1.19 -0.80 -1.21; Ru(s) -1.19 0.80 -1.21; Al(s) 1.07 1.61 0.20; Al(s) -1.07 -1.62 0.20; C(l) -0.84 -1.44 2.18; C(l) 0.85 1.46 2.18; C(l) -3.26 0.36 2.02"}, "doubts": ["Some of these results are doubtful; see the notes after them."], "notes_on_the_results": {"doubts": ["In rev-vdW-DF2 2 of 3 starts of C* didn't stay as they were. The lowest of those bonded to a spectator, or changed or pushed off one, 1.15 eV below the given state, which may be short-lived."]}, "run_times": ["a search for a fragment's layers with the learned potential PET-MAD (132 atoms): 3,800 s on 16 vCPUs (AMD EPYC).", "anneals by molecular dynamics, and relaxations with a learned potential, and not DFT (108 atoms): 190 s on one shared H100.", "relaxations with a learned potential, and not DFT, 2 runs (108 to 109 atoms): 2 s each on one shared H100.", "rev-vdW-DF2 relaxation of a slab in our DFT code, 8 runs (108 to 109 atoms): 61 to 674 s each on 16 vCPUs (AMD EPYC, Intel Xeon).", "rev-vdW-DF2 single point on a slab in our DFT code, with a search for lower electronic states, 3 runs (108 to 109 atoms): 19 to 966 s each on 16 vCPUs (AMD EPYC, Intel Xeon).", "a search for a fragment's poses with the learned potential PET-MAD (85 atoms): 76 s on 16 vCPUs (AMD EPYC).", "a search for a fragment's poses among spectators with the learned potential PET-MAD (109 atoms): 288 s on 16 vCPUs (Intel Xeon).", "r²SCAN+rVV10 single point on a slab in our DFT code, with a search for lower electronic states, 2 runs (108 to 109 atoms): 105 to 261 s each on 16 vCPUs (AMD EPYC, Intel Xeon).", "optB88-vdW single point on a slab in our DFT code, with a search for lower electronic states, 2 runs (108 to 109 atoms): 50 to 91 s each on 16 vCPUs (AMD EPYC, Intel Xeon).", "RPBE single point on a slab in our DFT code, with a search for lower electronic states, 2 runs (108 to 109 atoms): 29 to 37 s each on 16 vCPUs (AMD EPYC).", "rev-vdW-DF2 force constants of an adsorbate by finite differences in our DFT code (109 atoms): 112 s on 16 vCPUs (Intel Xeon)."]}